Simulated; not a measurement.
{"subject": "Segregation of Sn to the coincidence interface of Ir(111) with Ta-terminated WC-type TaN(0001)", "series": ["Guests at the coincidence interface of Ir(111) with Ta-terminated WC-type TaN(0001), in which the guest changes", "Sn at the interfaces of Ir (fcc), in which the other material or the faces that meet changes"], "method": "Plane-wave PAW r²SCAN, at a cutoff of 570 eV, with no spin–orbit coupling, zero-point energy or entropy. The periodic cell has 187 sites and one guest for every 1.02 nm² of the interface, 10.9 Å from its images. Its size is fixed, and its second interface, whose atoms are held, is 13.4 Å away across the Ir. The learned potential PET-MAD proposed forms at the interface from 27 starts. r²SCAN relaxed 7 of those forms, mostly the likeliest to be lowest. The perfect crystal, in a cell of 108 sites, was searched likewise. The starts had the guest both on sites and in holes, and an atom that it replaces goes to the perfect crystal. A guest beside a vacancy wasn't tried, and a large one may lie lower there. Nor was it tried on the sites of the TaN or inside that, where it may lie lower. Relaxations ran to 0.015 eV/Å, looser than the program's default, on 4 k-points with a Gaussian smearing of 0.25 eV. Each energy is a single point on 25 k-points, at a smearing of 0.15 eV, with a search for lower electronic states, extrapolated to no smearing. In those the program solves a few k-points and interpolates to the rest, which isn't its default, and the search's trials take a coarser mesh. The other cells' meshes are about as dense. The other methods are such single points on r²SCAN's lowest structures, scaled to their own volume of Ir: PBEsol (480 eV, lengths × 0.9959) and RPBE (480 eV, lengths × 1.011). Neighbours are an element's atoms up to 1.25 times as far as its nearest. A segregation energy is a form's energy less that of the guest's lowest form in the perfect crystal, so a negative one means that the interface binds it. Whether the guest would dissolve or precipitate isn't tested.", "known_errors": "In our tests on 6 cases at interfaces, twice the area moved the lowest segregation energy by 0.04 eV on average (8% of the mean size, and at most 0.11 eV), and the change in the work of separation by 0.07 eV on average (8% of the mean size, and at most 0.18 eV). Harder searches on other potentials found a form over 0.05 eV lower, in the bulk or at the interface, in none of 20 random cases, and on the faces in 4 of 20. None of those tests had a compound wire or SiO2. ", "lab_check": "Too few measurements could be compared to pass or fail our segregation energies at interfaces. Against the only one, a loosely measured enthalpy at Al's interface with Al₂O₃, r²SCAN bound the guest too weakly, by 57% of the measured size.", "clean_interface": {"method": "r²SCAN", "surface_cells_of_wire_and_partner": [16, 13], "angle_between_their_shortest_lattice_vectors_deg": 13.9, "wire_strain_percent": 0, "partner_principal_strains_percent": [2.7, 2.7], "wire_thickness_A": 13.4, "partner_thickness_A": 10.9, "wire_atoms_in_a_full_layer": 16, "wire_atoms_added_at_the_interface": 0, "wires_outer_layers": [{"atoms": 16, "spacing_from_the_partners_first_layer_A": 2.27}], "pairs_across_the_interface": {"Ir-N": {"shortest_A": 3.61}, "Ir-Ta": {"shortest_A": 2.5, "within_3.73_A": {"pairs_per_nm2": 52.7, "mean_A": 3.01}}}, "work_of_separation_J_m2": 6.1, "work_of_parting_one_layer_within_the_wire_J_m2": 3.76, "found_by": "learned potentials' searches over translations and the number of the wire's atoms, with the lowest forms relaxed in r²SCAN. The orientation and termination were chosen, and the interface was kept sharp."}, "in_the_perfect_crystal": [{"form": "in place of Ir", "r²SCAN": {"site_without_the_guest": {"neighbours": "12 Ir at a mean 2.72 Å", "Voronoi_volume_A3": 14.2}, "guest_to_neighbours_A": {"Ir": [2.76, 2.76, 2.76, 2.76, 2.76, 2.76, 2.76, 2.76, 2.76, 2.76, 2.76, 2.76]}, "guest_Voronoi_volume_A3": 14.9, "largest_move_of_the_host_A": 0.04, "guest_Bader_charge_e": 1.2}}], "at_the_interface": [{"form": "in place of Ir, 3.4 Å from the plane", "such_places_per_nm2": 2.93, "r²SCAN": {"site_without_the_guest": {"neighbours": "12 Ir at a mean 2.74 Å", "Voronoi_volume_A3": 14.6}, "guest_to_neighbours_A": {"Ir": [2.74, 2.76, 2.77, 2.77, 2.77, 2.78, 2.82, 2.84, 2.84, 2.85, 2.85, 2.86]}, "guest_Voronoi_volume_A3": 15.6, "largest_move_of_the_host_A": 0.16, "guest_Bader_charge_e": 1.08, "segregation_energy_eV": -0.41}}, {"form": "in place of Ir, 3.4 Å from the plane", "such_places_per_nm2": 2.93, "r²SCAN": {"site_without_the_guest": {"neighbours": "12 Ir at a mean 2.73 Å", "Voronoi_volume_A3": 14.4}, "guest_to_neighbours_A": {"Ir": [2.71, 2.74, 2.76, 2.76, 2.77, 2.77, 2.78, 2.81, 2.82, 2.84, 2.84, 2.91]}, "guest_Voronoi_volume_A3": 15.4, "largest_move_of_the_host_A": 0.12, "guest_Bader_charge_e": 1.1, "segregation_energy_eV": -0.36}}, {"form": "in place of Ir, 3.4 Å from the plane", "such_places_per_nm2": 0.98, "r²SCAN": {"site_without_the_guest": {"neighbours": "12 Ir at a mean 2.73 Å", "Voronoi_volume_A3": 14.3}, "guest_to_neighbours_A": {"Ir": [2.74, 2.74, 2.74, 2.76, 2.76, 2.77, 2.81, 2.81, 2.81, 2.82, 2.82, 2.82]}, "guest_Voronoi_volume_A3": 15.3, "largest_move_of_the_host_A": 0.1, "guest_Bader_charge_e": 1.12, "segregation_energy_eV": -0.28}}, {"form": "in place of Ir, 3.4 Å from the plane", "such_places_per_nm2": 2.93, "r²SCAN": {"site_without_the_guest": {"neighbours": "12 Ir at a mean 2.73 Å", "Voronoi_volume_A3": 14.4}, "guest_to_neighbours_A": {"Ir": [2.74, 2.75, 2.76, 2.76, 2.77, 2.78, 2.79, 2.8, 2.81, 2.82, 2.84, 2.86]}, "guest_Voronoi_volume_A3": 15.3, "largest_move_of_the_host_A": 0.14, "guest_Bader_charge_e": 1.11, "segregation_energy_eV": -0.24}}, {"form": "in place of Ir, 3.4 Å from the plane", "such_places_per_nm2": 2.93, "r²SCAN": {"site_without_the_guest": {"neighbours": "12 Ir at a mean 2.72 Å", "Voronoi_volume_A3": 14.3}, "guest_to_neighbours_A": {"Ir": [2.72, 2.74, 2.74, 2.75, 2.76, 2.76, 2.78, 2.79, 2.82, 2.83, 2.86, 2.94]}, "guest_Voronoi_volume_A3": 15.3, "largest_move_of_the_host_A": 0.2, "guest_Bader_charge_e": 1.11, "segregation_energy_eV": -0.22}}, {"form": "in place of Ir, 3.5 Å from the plane (the tightest site)", "such_places_per_nm2": 2.93, "r²SCAN": {"site_without_the_guest": {"neighbours": "12 Ir at a mean 2.71 Å", "Voronoi_volume_A3": 14.1}, "guest_to_neighbours_A": {"Ir": [2.68, 2.7, 2.74, 2.76, 2.76, 2.77, 2.78, 2.8, 2.8, 2.82, 2.82, 2.83]}, "guest_Voronoi_volume_A3": 15.0, "largest_move_of_the_host_A": 0.17, "guest_Bader_charge_e": 1.12, "segregation_energy_eV": -0.02}}, {"form": "in place of Ir, 1.2 Å from the plane (the roomiest site)", "such_places_per_nm2": 2.93, "r²SCAN": {"site_without_the_guest": {"neighbours": "2 Ta at a mean 2.80 Å and 9 Ir at a mean 2.74 Å", "Voronoi_volume_A3": 15.0}, "guest_to_neighbours_A": {"Ir": [2.64, 2.67, 2.68, 2.75, 2.75, 2.77, 2.78, 2.86, 2.95], "Ta": [2.73, 3.2, 3.22]}, "guest_Voronoi_volume_A3": 15.7, "largest_move_of_the_host_A": 0.16, "guest_Bader_charge_e": 0.74, "segregation_energy_eV": 0.44}}], "lowest_form": {"segregation_energy_eV": {"r²SCAN": -0.41, "PBEsol": -0.43, "RPBE": -0.42}, "agreement": "The methods agree on the sign. In r²SCAN, PBEsol and RPBE the interface binds the guest. They span 0.02 eV, or 5% of the largest."}, "cohesion": {"method": "The cell is parted between its two materials by 13 Å of vacuum, with a dipole correction, and relaxed. The change in the work of separation is the guest's energy on the faces less that in its lowest form at the interface (Rice and Wang's measure), so a positive one strengthens it and a negative one embrittles it. This is ideal brittle parting, with no plasticity, and it matters only as far as the guest gathers there. r²SCAN relaxed 3 of the potential's forms on the faces. The two materials stay joined at the cell's second interface.", "lab_check": "This sort missed its lab check, of the sign of a guest's effect on adhesion. With the guest in the lowest form that counted on either face, r²SCAN (in some cases r²SCAN+rVV10) had the right sign in 12 of 13 cases where it lowers a measured adhesion, and in 6 of 11 where it raises one (3 of 11 before we found values on oxides' faces unsound, and stopped counting them). With the guest kept on the wire's face those were 9 of 13 and 9 of 11. Most of the measurements are loose, and a bare face can be far more reactive than a real one.", "doubts": ["Some of these results are doubtful; see the notes after them."], "with_the_guest_on_the_face_of_the_wire": {"form": "in place of Ir, 0.5 Å beyond the outermost plane of the face of Ir", "r²SCAN": {"site_without_the_guest": {"neighbours": "9 Ir at a mean 2.71 Å"}, "guest_off_that_site_A": 0.49, "guest_to_neighbours_A": {"Ir": [2.82, 2.82, 2.82, 2.83, 2.83, 2.83, 3.06, 3.06, 3.07]}, "largest_move_of_the_host_A": 0.07, "guest_Bader_charge_e": 0.79, "change_in_work_function_eV": -0.2, "segregation_energy_eV": -2.28}, "change_in_work_of_separation_eV_per_guest": {"r²SCAN": -1.87, "PBEsol": -1.93, "RPBE": -1.75}}, "with_the_guest_on_the_face_of_the_other_material": {"form": "added, 2.3 Å beyond the outermost plane of the face of TaN", "r²SCAN": {"guest_to_neighbours_A": {"Ta": [2.91, 2.91, 2.91]}, "largest_move_of_the_host_A": 0.05, "guest_Bader_charge_e": -0.37, "change_in_work_function_eV": -0.06}}, "notes_on_the_results": {"doubts": ["In r²SCAN, on the faces, the cell without the guest is magnetic, which may be an artefact.", "The clean Ir parts more easily within itself, so this isn't where the joint would break, and its own atoms may also gain by staying on the other face."]}}, "structure": {"about": "The lowest form at the interface, relaxed in r²SCAN, in Å, from the guest outwards. The interface is normal to z.", "cell": [[10.875, 0.0, 0.0], [-5.437, 9.418, 0.0], [-5.437, 3.139, 24.319]], "atoms": "Sn 0.00 0.00 0.00; Ir -2.74 0.03 -0.16; Ir 1.35 2.40 -0.16; Ir -1.35 -2.41 -0.14; Ir 1.40 -2.39 -0.10; Ir 2.77 0.02 -0.11; Ir -0.11 1.60 2.27; Ir -1.40 2.45 -0.13; Ir 0.01 -1.56 -2.37; Ir 1.39 -0.79 2.35; Ir -1.34 0.81 -2.38; Ir -1.35 -0.98 2.31; Ir 1.38 0.80 -2.37; Ir 2.57 1.60 2.20; Ir -2.72 1.61 2.15; Ir 0.08 -3.20 2.18; Ir -2.68 -1.54 -2.37; Ir 2.71 -1.55 -2.34; Ir 0.00 3.15 -2.37; Ir -3.96 -0.82 2.12; Ir 1.25 3.95 1.99; Ir -4.02 -2.33 -0.20; Ir -2.70 -3.24 2.00; Ta 1.06 0.91 4.45; Ir 2.82 -3.01 2.19; Ir 4.10 -0.69 2.18; Ir 4.10 -2.30 -0.15; Ir 4.09 2.34 -0.15; Ir -4.07 2.37 -0.15; Ir 1.35 -3.89 -2.36; Ir -4.06 0.80 -2.36; Ir -1.39 4.04 2.11; Ir -1.35 -3.92 -2.38; Ir 4.08 0.79 -2.36; Ir 2.73 3.13 -2.38; Ir -2.72 3.16 -2.36; Ir -1.34 -0.76 -4.58; Ta -1.94 0.32 4.42; Ta 0.10 -1.89 4.46; Ir 0.03 1.57 -4.58; Ir 1.37 -0.77 -4.59; Ir -5.39 0.01 -0.13; Ir 2.71 4.68 -0.19; Ir 2.70 -4.69 -0.15; Ta -1.04 3.07 4.42; Ta 3.00 -1.32 4.45; Ir -2.71 1.58 -4.56; Ir 0.02 -3.11 -4.59; Ir 2.74 1.59 -4.59; Ta -2.82 -2.53 4.40; Ir -5.40 1.55 2.16; Ir -4.11 3.91 2.16; N -0.68 1.40 5.90; Ir 4.07 -3.89 -2.38; Ta 1.94 3.79 4.40; N 1.38 -0.76 5.92; Ir 5.45 -1.55 -2.37; Ir -2.71 -3.11 -4.59; Ir -1.33 3.93 -4.57; Ir 2.73 -3.12 -4.58; Ir 4.07 -0.78 -4.58; Ir -4.09 -0.78 -4.57; Ir 1.38 3.94 -4.59; N -1.55 -1.44 5.89; Ta -4.05 2.38 4.39; Ir 5.50 -3.06 1.96; N 2.25 2.13 5.89; Ta -4.99 -0.55 4.40; Ir -5.44 3.15 -2.35; Ir 0.00 0.00 -6.81; N -3.65 0.70 5.85; N 0.55 -3.63 5.89; Ir 5.41 -4.67 -0.20; Ir -5.45 4.69 -0.13; Ir -5.44 1.58 -4.55; N 0.16 4.29 5.86; Ir -4.07 3.95 -4.55; Ir -1.31 2.33 -6.76; N 4.28 -0.04 5.89; Ir -2.76 0.00 -6.77; Ir -1.37 -2.32 -6.80; Ir 2.72 0.04 -6.81; Ir 1.40 -2.34 -6.81; Ir 1.40 2.39 -6.80; N -2.79 3.58 5.85; Ta 0.97 0.93 7.30; N 3.45 -2.96 5.89; Ta -1.97 0.21 7.28; Ta 0.12 -1.96 7.29; Ta 5.06 -3.50 4.39; Ta -3.28 5.25 4.40; N -4.50 -2.21 5.85; Ir 5.44 -3.13 -4.59; Ta -1.11 3.10 7.28; Ta 3.05 -1.25 7.29; Ir -6.87 3.84 2.11; Ir -4.06 2.37 -6.70; Ir 0.03 -4.63 -6.76; Ir 6.81 -3.91 -2.39; Ta -2.81 -2.68 7.27; Ir 4.10 2.43 -6.76; Ir 4.09 -2.37 -6.80; Ta -6.94 1.61 4.40; Ta 1.81 3.84 7.27; Ta -4.06 2.38 7.27; Ir 5.40 0.01 -6.76; N -5.72 2.88 5.84; Ir 2.77 -4.73 -6.77; Ta -4.90 -0.52 7.27; N 1.38 -0.76 8.71; N -0.71 1.42 8.71; Ta -6.13 4.66 4.40; N -1.56 -1.48 8.71; Ir -6.78 3.96 -4.57; Ir -1.40 0.71 -9.04; Ir 0.06 -1.54 -9.09; Ir 1.37 0.76 -9.09; N 2.23 2.15 8.71; N -3.65 0.69 8.71; Ta -3.21 5.27 7.28; Ta 5.15 -3.42 7.27; Ir 0.11 3.06 -9.09; Ir 2.71 -1.51 -9.09; Ir -2.86 -1.48 -9.12; N 0.14 4.31 8.71; Ir -2.68 3.05 -8.90; N -2.80 3.58 8.71; N 3.48 -2.95 8.71; Ir -4.16 0.85 -8.90; Ir 6.78 -2.35 -6.80; Ir 5.48 -4.71 -6.80; Ir -1.30 -3.78 -9.09; Ir 4.04 0.91 -9.04; Ir 1.49 -3.90 -9.04; N -4.48 -2.21 8.71; Ir 2.88 3.27 -9.12; Ta -6.98 1.66 7.27; Ta 0.97 0.93 10.13; Ta 0.12 -1.96 10.13; Ta -1.97 0.21 10.14; Ta -6.14 4.57 7.27; Ir 5.33 -1.57 -9.09; Ta 3.05 -1.25 10.13; Ta -1.12 3.10 10.14; Ir 4.12 -4.08 -9.12; N -5.72 2.87 8.71; Ta -2.81 -2.68 10.15; Ir -5.33 3.23 -8.90; N -6.56 -0.03 8.71; N -7.80 5.08 5.85; Ta -4.06 2.38 10.14; Ta -4.91 -0.52 10.14; Ta -0.69 1.52 -11.31; Ta 1.38 -0.76 -11.32; Ta -1.50 -1.54 -11.31; N -4.89 5.76 8.71; Ir 8.17 -4.66 -6.80; N 1.38 -0.76 11.51; N -0.69 1.39 11.52; Ta 2.14 2.12 -11.31; N -1.55 -1.45 11.53; Ta -0.29 5.99 10.15; Ta -3.50 0.64 -11.31; Ta -3.22 5.27 10.14; Ta 0.44 -3.70 -11.31; N 2.25 2.12 11.53; Ir 6.82 -3.90 -9.17; Ta 4.39 -0.11 -11.31; N -3.65 0.69 11.56; Ta 3.49 -2.87 -11.31; N 0.16 4.28 11.57; N 3.44 -2.96 11.53; N -2.80 3.57 11.56; Ta -6.98 1.66 10.14; N -4.52 -2.22 11.57; Ta 5.03 2.76 -11.31; Ta -6.15 4.56 10.14; N -7.82 5.05 8.71; Ta 2.60 -5.69 -11.31; N -5.72 2.87 11.56; Ta 6.48 -2.24 -11.33; N -6.60 -0.05 11.52; Ta 5.54 -5.02 -11.33; N -4.89 5.79 11.52; Ta -9.06 3.83 10.15; Ta 8.43 -4.44 -11.33; N -7.81 5.07 11.57"}, "run_times": ["relaxations with the learned potential PET-MAD, which propose the guest's sites, 3 runs (108 to 187 atoms): 146 to 298 s each on 16 vCPUs (AMD EPYC, Intel Xeon).", "r²SCAN relaxation, 4 runs (108 to 109 atoms): 135 to 629 s each on 8 vCPUs (AMD EPYC, Intel Xeon).", "r²SCAN single point, with a search for lower electronic states, in the DFT code (108 atoms): 302 s on 16 vCPUs (AMD EPYC).", "r²SCAN single point, with a search for lower electronic states, in the DFT code, 2 runs (108 to 187 atoms): 38 to 296 s each on one H200.", "PBEsol stresses of the perfect crystal, for its lattice, in the DFT code (1 atoms): 5 s on 16 vCPUs (AMD EPYC).", "PBEsol single point, with a search for lower electronic states, in the DFT code (108 atoms): 130 s on 16 vCPUs (Intel Xeon).", "PBEsol single point, with a search for lower electronic states, in the DFT code, 3 runs (108 to 187 atoms): 21 to 55 s each on one H200.", "RPBE stresses of the perfect crystal, for its lattice, in the DFT code (1 atoms): 5 s on 16 vCPUs (AMD EPYC).", "RPBE single point, with a search for lower electronic states, in the DFT code (108 atoms): 178 s on 16 vCPUs (AMD EPYC).", "RPBE single point, with a search for lower electronic states, in the DFT code, 3 runs (108 to 187 atoms): 22 to 76 s each on one H200.", "r²SCAN relaxation, 9 runs (187 atoms): 408 to 732 s each on 16 vCPUs (AMD EPYC, AMD EPYC 9755, Intel Xeon, Intel Xeon 6975P-C).", "r²SCAN single point, with a search for lower electronic states, in the DFT code (187 atoms): 1,683 s on 32 vCPUs (AMD EPYC).", "r²SCAN single point, with a search for lower electronic states, in the DFT code, 10 runs (187 to 188 atoms): 105 to 387 s each on one H100.", "PBEsol single point, with a search for lower electronic states, in the DFT code, 4 runs (187 to 188 atoms): 53 to 75 s each on one H100.", "RPBE single point, with a search for lower electronic states, in the DFT code, 4 runs (187 to 188 atoms): 49 to 91 s each on one H100.", "r²SCAN relaxation (187 atoms): 54 s on one H200.", "r²SCAN relaxation, 4 runs (187 to 188 atoms): 65 to 83 s each on one H100."]}